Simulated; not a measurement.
{"series": "CH3CCHC(CH3)O*, on the clean faces of conductors", "what_changes": "the face", "about": "These values are gathered from the members' own records, and the series may have further members that aren't given here. A pair of members is compared in the methods that have both. The methods disagree on it if two put it in opposite orders, each by more than any stated margin, and it's otherwise too close to tell if one is within that margin. Signs are counted likewise. A percentage is null where the mean size is within the margin. Agreement between methods doesn't show that they're right.", "quantities": [{"quantity": "the energy of 5 CH4(g) + H2O(g) → CH3CCHC(CH3)O* + 7.5 H2(g), in eV", "methods_and_checks": ["Plane-wave PAW DFT. rev-vdW-DF2 made the structures and vibrations, from starts that learned potentials proposed, and r²SCAN+rVV10, optB88-vdW and RPBE are single points on those structures. optB88-vdW is close kin to rev-vdW-DF2, so their agreement shows little, and RPBE has no dispersion, so it binds large fragments too weakly. A star marks what is adsorbed. Each fragment is alone in its cell on a clean face, where a film that grows is crowded and rough. Energies are electronic, with no zero-point energy unless they say so. Against 9 binding energies of H, O and small molecules on Ru, Rh and Ir, derived from measurements, the mean absolute error was 0.33 eV (29% of the mean size) in rev-vdW-DF2, 0.49 (43%) in r²SCAN+rVV10, 0.33 (29%) in optB88-vdW and 0.29 (25%) in RPBE. In rev-vdW-DF2, all of them were too strong. RPBE's error is mostly that of NH₃ and two alkanes, which it binds too weakly or not at all. In rev-vdW-DF2, 7 differences between them of over 0.2 eV (0.61 on average) were 25% off, and 100% had the right sign. So rev-vdW-DF2 missed our pass mark (0.2 eV and 25%, with differences under 50% off and 85% right in sign). Trends between faces are barely tested. No measured case had a halogen, a precursor or a large ligand, or was on Mo or a compound."], "members": [{"member": "Al₃Sc(111)", "rev-vdW-DF2": 3.4, "r²SCAN+rVV10": 3.96, "optB88-vdW": 3.26, "RPBE": 5.42}, {"member": "CoAl(110)", "rev-vdW-DF2": 3.96, "r²SCAN+rVV10": 4.3, "optB88-vdW": 3.96, "RPBE": 6.14}, {"member": "CoSi(100)", "rev-vdW-DF2": 3.99, "r²SCAN+rVV10": 4.4, "optB88-vdW": 3.99, "RPBE": 6.25}, {"member": "CoSi₂(110)", "rev-vdW-DF2": 3.66, "r²SCAN+rVV10": 3.98, "optB88-vdW": 3.57, "RPBE": 5.63}, {"member": "CoSi₂(111)", "rev-vdW-DF2": 4.35, "r²SCAN+rVV10": 4.82, "optB88-vdW": 4.24, "RPBE": 6.21}, {"member": "IrAl(110)", "rev-vdW-DF2": 3.98, "r²SCAN+rVV10": 4.43, "optB88-vdW": 3.97, "RPBE": 5.95}, {"member": "Mo(110)", "rev-vdW-DF2": 2.28, "r²SCAN+rVV10": 2.66, "optB88-vdW": 2.31, "RPBE": 4.54}, {"member": "NiAl(100)", "rev-vdW-DF2": 2.57, "r²SCAN+rVV10": 3.06, "optB88-vdW": 2.37, "RPBE": 4.35}, {"member": "NiAl(110)", "rev-vdW-DF2": 4.67, "r²SCAN+rVV10": 5.2, "optB88-vdW": 4.55, "RPBE": 6.86}, {"member": "Ni₂Al₃(10-11)", "rev-vdW-DF2": 3.07, "r²SCAN+rVV10": 3.56, "optB88-vdW": 2.89, "RPBE": 4.83}, {"member": "RhAl(110)", "rev-vdW-DF2": 4.46, "r²SCAN+rVV10": 4.95, "optB88-vdW": 4.4, "RPBE": 6.39}, {"member": "RuAl(100)", "rev-vdW-DF2": 3.81, "r²SCAN+rVV10": 4.68, "optB88-vdW": 3.57, "RPBE": 5.44}, {"member": "RuAl(110)", "rev-vdW-DF2": 3.63, "r²SCAN+rVV10": 3.99, "optB88-vdW": 3.6, "RPBE": 5.76}, {"member": "η₂-CuAl(001)", "rev-vdW-DF2": 3.67, "r²SCAN+rVV10": 4.28, "optB88-vdW": 3.45, "RPBE": 5.46}, {"member": "θ-CuAl₂(001)", "rev-vdW-DF2": 3.4, "r²SCAN+rVV10": 3.95, "optB88-vdW": 3.18, "RPBE": 5.09}, {"member": "θ-CuAl₂(101)", "note": "It moves an atom of the slab by 0.94 Å, so it doesn't simply lie on the face as that was cut.", "rev-vdW-DF2": 4.24, "r²SCAN+rVV10": 4.64, "optB88-vdW": 4.01, "RPBE": 6.42}], "agreement": {"margin": 0.05, "all methods but RPBE": {"on_each_member's_sign": {"agree": 16, "disagree": 0}, "on_each_pair's_order": {"agree": 99, "disagree": 5, "too_close_to_tell": 16}}, "all methods": {"on_each_member's_sign": {"agree": 16, "disagree": 0}, "on_each_pair's_order": {"agree": 92, "disagree": 10, "too_close_to_tell": 18}}, "r²SCAN+rVV10 against rev-vdW-DF2": {"on_each_member's_sign": {"agree": 16, "disagree": 0}, "on_each_pair's_order": {"agree": 104, "disagree": 3, "too_close_to_tell": 13}, "mean_difference": 0.483, "mean_absolute_difference_as_percent_of_the_mean_size": 13.1, "mean_absolute_difference_in_changes_between_members_as_percent_of_their_mean_size": 19.0}, "optB88-vdW against rev-vdW-DF2": {"on_each_member's_sign": {"agree": 16, "disagree": 0}, "on_each_pair's_order": {"agree": 108, "disagree": 0, "too_close_to_tell": 12}, "mean_difference": -0.114, "mean_absolute_difference_as_percent_of_the_mean_size": 3.2, "mean_absolute_difference_in_changes_between_members_as_percent_of_their_mean_size": 14.9}, "RPBE against rev-vdW-DF2": {"on_each_member's_sign": {"agree": 16, "disagree": 0}, "on_each_pair's_order": {"agree": 104, "disagree": 4, "too_close_to_tell": 12}, "mean_difference": 1.98, "mean_absolute_difference_as_percent_of_the_mean_size": 53.4, "mean_absolute_difference_in_changes_between_members_as_percent_of_their_mean_size": 33.2}}}]}